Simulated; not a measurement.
{"formula": "YbS", "space_group": "Fm-3m", "property": "the optical frequencies, with the atoms that move in each", "method": {"name": "lattice dynamics at Γ, starting from the crystal as relaxed in rVV10", "program": "VASP 6.6.1", "run_in": "rVV10", "as_run": ["VASP calculated the vibrations at Γ from displacements in rVV10, for the relaxed crystal."], "in_general": "The harmonic frequencies at the zone centre of the primitive cell are calculated in the ground state's own method and magnetic order, for a metal or an insulator. They leave out the longitudinal shift, anharmonicity and the rest of the zone, so they can't show that a crystal is stable. Against 15 or more crystals' measurements, r²SCAN's and HSE06's highest frequency was typically 2 or 3% off, more if soft. Our DFT code gives the force constants, or VASP the forces on displaced atoms, from which our own scripts take them. The scripts impose the crystal's symmetry and the acoustic sum rule, and find the modes."}, "notes": ["VASP calculated the vibrations at Γ from displacements in rVV10, for the relaxed crystal."], "structure": {"cell": {"a": 5.601}, "sites": [["Yb", "4a", 0, 0, 0], ["S", "4b", 0.5, 0.5, 0.5]], "relaxed_in": "rVV10", "starting_structure": "a measured one from the Crystallography Open Database"}, "values": {"lowest_optical_vibration_at_Γ_in_cm⁻¹": 217, "highest_vibration_at_Γ_without_the_longitudinal_shift_in_cm⁻¹": 217}, "notes_on_the_results": {"notes": ["Optical vibrations at Γ in cm⁻¹: 217 (×3). Its kinetic energy is 84% S and 16% Yb.", "Each element's frequency in cm⁻¹, if one of its atoms moved in every primitive cell, all in step, with the other atoms held, as a root mean square over sites and directions: Yb 86 and S 200. That leaves out the forces between an atom and its own copies, the nearest 4.0 Å away, so an atom that moved alone could be far faster. The root mean square of all the frequencies at Γ, with the three acoustic ones as zero, is 154 cm⁻¹."]}, "run_times": {"this_calculation": ["VASP, rVV10 forces in one displaced cell for Γ phonons, 2 runs (2 atoms, 17×17×17 k-mesh): 86 s each on 16 vCPUs (AMD EPYC)."]}}